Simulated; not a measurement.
{"formula": "Cu2NiBS4", "space_group": "I-4", "property": "Bader charges", "method": {"name": "r²SCAN, with Bader's analysis of the density", "program": "our DFT code", "known_error": "In our tests on over 100 crystals, our DFT code's and VASP's mean charges of an element differed by 0.01 e in the median, and by about 0.3 e at most, in perchlorates, where our DFT code's match a calculation with all the electrons."}, "notes": ["A Bader charge is not an oxidation state: in a salt it's usually smaller, and in an alloy it also counts how the atoms share the space.", "Our own script averages the atoms' charges, and gives any maximum of the density on a bond between two like atoms of a non-metal or metalloid to those atoms.", "Electrons between the atoms, as in an electride, count as an atom's unless the density has a maximum there.", "The remaining notes are on the crystal's structure and ground state.", "A non-collinear magnetic order, of which none was calculated, may be lower.", "Without a U, r²SCAN can turn an insulating sulfide or selenide with moments into a metal, as r²SCAN did GaV₄S₈ in our tests, though most such metals had no gap in HSE06 either.", "r²SCAN can give a metal moments that are too large, or that the real one lacks, and can choose the wrong order."], "structure": {"cell": {"a": 5.02, "c": 9.869}, "sites": [["Cu", "2a", 0, 0, 0], ["Cu", "2c", 0, 0.5, 0.25], ["Ni", "2b", 0, 0, 0.5], ["B", "2d", 0, 0.5, 0.75], ["S", "8g", 0.217, 0.2749, 0.6354]], "relaxed_in": "r²SCAN", "starting_structure": "a calculated one from the Alexandria database"}, "values": {"mean_charges_e": {"Cu": 0.6, "Ni": 0.71, "B": 1.6, "S": -0.88}, "mean_basin_volumes_Å3": {"Cu": 12.8, "Ni": 12.0, "B": 3.8, "S": 20.7}}, "ground_state": {"method": "r²SCAN", "program": "our DFT code", "energy_above_hull_meV_per_atom": 5, "magnetic_order": "antiferromagnetic"}, "run_times": {"this_property": ["Our DFT code, r²SCAN single point with Bader charges (16 atoms, 392 k-points, spin-polarised): 63 s on 16 vCPUs (AMD EPYC)."]}}